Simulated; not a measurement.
{"formula": "Tl2FeP2O6", "space_group": "C2/m", "property": "magnetic ordering temperature, exchange couplings and magnons", "method": {"name": "r²SCAN+U (U = 2.5 eV on Fe) fit to collinear orders' energies, with a classical Monte Carlo", "program": "The DFT code and UppASD 6.0.2", "known_error": "On oxides and fluorides with a U it was mostly too low, and came within a quarter of the measured ordering temperature for 7 of 9 in our first test but only 1 of 11 in a second, where it gave 0.1 to 2 times the measured one, and it was far too high for a ferromagnetic iodide."}, "notes": ["The couplings are from the energies of collinear orders, with the relaxed crystal held. 10 runs were made, in cells of up to 22 atoms. The k-meshes have 30 to 36 points.", "They are fitted to E = −Σ J e·e over pairs of unit vectors, so a positive J favours parallel spins. There are 5 couplings, out to 8.4 Å, which take in those of longer bonds. They have as many terms as there are energies, so nothing tests the fit.", "The magnons are from linear spin-wave theory without anisotropy.", "The Curie–Weiss temperature is much rougher than an ordering temperature, and can have the wrong sign where couplings compete.", "A coupling's neighbours are the number of such pairs that an atom of its first site has, on average.", "With the same couplings, quantum spins S would have mean-field and Curie–Weiss temperatures (S + 1)/S times as large as these classical ones.", "With a U the couplings and magnons may still be too strong. Classical spins order too low, which can hide that in the temperature.", "The values leave out spin–orbit coupling.", "The remaining notes are on the crystal's structure and ground state.", "In our tests on oxides, the gap in r²SCAN with a U missed measured ones by 0.5 eV on average, and was about as often too wide as too narrow.", "With spin–orbit coupling a gap in r²SCAN+U is usually too narrow, so it needn't be nearer the real one than the gap without.", "r²SCAN+U can choose the wrong magnetic order, or give one to a crystal that really has none."], "structure": {"cell": {"a": 9.759, "b": 5.788, "c": 6.461, "beta": 122.18}, "sites": [["Tl", "4i", 0.2243, 0, 0.6721], ["Fe", "2a", 0, 0, 0], ["P", "4i", 0.4292, 0, 0.2975], ["O", "4i", 0.2507, 0, 0.2235], ["O", "8j", 0.0246, 0.2791, 0.7819]], "relaxed_in": "r²SCAN+U (U = 2.5 eV on Fe)", "starting_structure": "a calculated one from the Alexandria database"}, "values": {"neel_temperature_K": 5.4, "mean_field_temperature_K": 7.5, "curie_weiss_temperature_K": -8.3, "model_keeps_the_order": true, "magnon_bandwidth_meV": 1.1, "fastest_magnon_speed_km_per_s": 1.0, "slowest_magnon_speed_km_per_s": 0.32, "mean_spins_with_what_they_induce_μB": {"Fe": 4.0}, "chief_couplings": [{"pair": "Fe–Fe", "distance_Å": 5.67, "neighbours": 4, "spins": "parallel", "J_meV": -0.06}, {"pair": "Fe–Fe", "distance_Å": 5.79, "neighbours": 2, "spins": "parallel", "J_meV": 0.06}, {"pair": "Fe–Fe", "distance_Å": 6.35, "neighbours": 4, "spins": "opposed", "J_meV": -0.2}, {"pair": "Fe–Fe", "distance_Å": 6.46, "neighbours": 2, "spins": "opposed", "J_meV": -0.11}, {"pair": "Fe–Fe", "distance_Å": 8.36, "neighbours": 2, "spins": "opposed", "J_meV": -0.51}]}, "ground_state": {"method": "r²SCAN+U", "program": "dft", "energy_above_hull_meV_per_atom": 50, "magnetic_order": "antiferromagnetic"}, "notes_on_the_results": {"notes": ["All of one atom's couplings add up to: Fe +1.93 meV. In such a sum each counts as positive where it favours this order. In the model, parallel spins lie 2.0 meV per spin above this order, with the structure held.", "In the model this order is stable against every small turn, so no spiral, canting or other order lies lower."]}, "run_times": {"this_property": ["r²SCAN+U single point, 6 runs (22 atoms, spin-polarised): from 29 s (30 k-points) to 44 s (36 k-points) on 4 vCPUs (Intel Xeon), summing to 3.5 min.", "r²SCAN+U single point, 4 runs (22 atoms, 32 k-points, spin-polarised): 10 to 20 s each on 16 vCPUs (Intel Xeon), summing to 60 s.", "UppASD, classical Heisenberg Monte Carlo temperature scan with the model's ground state and spin waves (2 spins and 14 couplings per cell, supercells of some thousands of spins): 18 s on 16 vCPUs (AMD EPYC).", "Together these used 35 vCPU-minutes."]}}